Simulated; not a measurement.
{"formula": "YF3", "space_group": "Pnma", "property": "relaxed structure and ground state", "method": {"name": "vdW-DF2", "program": "VASP 6.6.1", "in_general": "The crystal is relaxed with density functional theory in VASP, a plane-wave PAW code, using vdW-DF2, a nonlocal van der Waals functional, with spin. DFT starts from a learned potential's guess (PET-MAD or PET-OMat) where that lies near the starting structure, and from the starting structure too where the guess goes far. A few collinear magnetic orders are tried wherever a moment survives, and the relaxation keeps the starting symmetry unless such an order lowers it. All this is at 0 K, for perfectly ordered crystals, without zero-point energy, spin–orbit coupling or a Hubbard U. VASP gives the energies, forces and stresses, and our own optimiser moves the atoms and the cell, with the stress corrected for the finite cutoff."}, "structure": {"cell": {"a": 6.412, "b": 7.013, "c": 4.579}, "sites": [["Y", "4c", 0.1323, 0.25, 0.0519], ["F", "4c", 0.474, 0.25, 0.8989], ["F", "8d", 0.1646, 0.5628, 0.8672]], "relaxed_in": "vdW-DF2", "starting_structure": "a measured one from the Crystallography Open Database", "before_relaxation": {"space_group": "Pnma", "cell": {"a": 6.353, "b": 6.85, "c": 4.393}, "sites": [["Y", "4c", 0.134, 0.25, 0.059], ["F", "4c", 0.472, 0.25, 0.899], ["F", "8d", 0.165, 0.56, 0.863]]}}, "values": {"volume_Å3_per_atom": 12.87, "density_g_per_cm3": 4.71, "formation_energy_eV_per_atom": -4.475, "band_gap_eV": 7.46, "least_direct_gap_eV": 7.54, "magnetic_order": "none"}, "measured": ["Measured at an unlisted temperature: a = 6.353 Å, b = 6.850 Å and c = 4.393 Å (Zalkin and Templeton, Journal of the American Chemical Society 75, 2453, 1953; COD 4124705). The relaxed volume is 7.7% larger. In the measured cell, the relaxed fractional coordinates put every atom within 0.04 Å of its measured place."], "notes_on_the_results": {"notes": ["Relaxed YF₃: space group Pnma, 16 atoms in the primitive cell, 12.87 Å³ per atom, 4.71 g/cm³", "Neighbours: Y has 9 F (8 at 2.30 to 2.36 and 1 at 2.71 Å). F1 has 3 Y (2 at 2.30 and 1 at 2.71 Å, the nearest two 134° apart). F2 has 3 Y (1 at 2.34, 1 at 2.35 and 1 at 2.36 Å). The shortest Y–Y distance is 3.68 Å.", "Formation energy: −4.475 eV per atom, from hcp Y (space group P6_3/mmc) and F₂ molecules.", "Magnetism: no moments survive from a start with parallel spins.", "Band gap (vdW-DF2): 7.46 eV, indirect, from the zone-boundary point k = (0, 0, 0.5) to Γ. The least direct gap is 7.54 eV, at Γ. Here k is in the reciprocal axes of the conventional cell."]}, "run_times": {"this_calculation": ["VASP, vdW-DF2 single point, 2 runs (16 atoms): 1.9 min (120 k-points) and 3.8 min (24 k-points, spin-polarised, light settings) on 32 vCPUs (AMD EPYC).", "The learned potential PET-OMat, finite-difference Hessian to precondition DFT's relaxation (16 atoms): 10 s on 4 vCPUs (AMD EPYC).", "VASP, vdW-DF2 relaxation (16 atoms, 24 k-points, 6 steps): 17 min on 32 vCPUs (AMD EPYC).", "VASP, vdW-DF2 single point with band energies (16 atoms, 48 k-points, bands at 105 k-points): 5.5 min on 32 vCPUs (AMD EPYC).", "Together these used 15 vCPU-hours."]}}